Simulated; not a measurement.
{"material": "amorphous CaO on GaAs", "family": "amorphous insulators on silicon, germanium and other cubic channels", "design": {"channel": "GaAs", "host": "Ca", "guest": null, "share": 0.1, "nitrogen": 0}, "what": "one periodic stack of amorphous CaO and GaAs(001), with two interfaces", "formula": "Ca71Ga48As40O83", "method": "A stack is periodic, with two abrupt interfaces on GaAs(001), and has no native oxide, interlayer, hydrogen or fixed charge. Both of the channel's faces end in Ga. The insulator has just enough extra anions to take the electrons of the faces' cut bonds. The insulator was melted and quenched between the faces by the learned potential PET-MAD, with every mass set to 25 u, under restraints that keep the channel whole, its back bonds free of anions, the anions apart and the film unpolarised. Then r²SCAN relaxed it for up to about eight steps at one k-point, with the channel's inner planes held, and lined up the two sides by the potentials at their atoms. The insulator's edges are medians over 6 cells of the glass alone, which PET-MAD quenched and r²SCAN relaxed. They are from PBE0 with 1/ε∞ of exact exchange, in one snapshot of PET-MAD's zero-point and 300 K vibrations. The channel's edges are HSE06's at r²SCAN's lattice, with the valence edge raised as spin–orbit coupling raises r²SCAN's. The code is our DFT code, but for the channel's lattice and spin–orbit shift and the glass's ε∞, which are VASP's.", "check_against_measurements": {"summary": "This method failed its check, against internal photoemission from one group on 12 channels and photoemission from seven groups on silicon. Between channels, a change in the insulator's conduction edge over the channel's valence edge was 0.68 eV off (root mean square), where 0.5 was allowed and predicting no change gives 0.70. A change of insulator was 0.69 eV off for electrons, against 0.64, and 0.87 for holes, against 0.92. Without silica, both were about twice as far off as predicting no change. Against internal photoemission, the conduction edges of insulators other than silica lay 0.5 eV too low on silicon, on average, and 0.5 eV too high on germanium. Barriers for holes were 0.7 eV too high on average, and Al₂O₃'s and HfO₂'s on silicon 0.9 to 2.3 eV too high. Nine of the alloy channels weren't compared, SiGe among them. The channel's gap, which the barrier for electrons subtracts, is unchecked, as are the density, the permittivity and the bonds.", "properties": {}}, "caveats": ["The potential feels no long-range field, and it sets where the ions near the interface end up, and so the interface's dipole. Melting eight pairs again in r²SCAN moved their mean barriers by up to 0.7 eV, and the standard errors leave that out.", "A stack has a gap if r²SCAN gives it over 0.3 eV at its one k-point. The others are averaged in, and the mean is unsound if they are the majority.", "By our own rule, a cell is partly crystallised if its cations' strongest Bragg peak is over half a perfect crystal's. Glassy ones have 0.15 to 0.4 of it, and some lie between.", "The hybrid's gaps of these glasses can miss those of real films by about 2 eV either way. Silica's is 9.9 eV against a measured 8.9 (Afanas'ev and Stesmans, 2000)."], "this_stack": {"electron_barrier_ev": 1.086, "hole_barrier_ev": 2.45, "r2scan_gap_at_one_k_point_ev": 1.883}, "mean_of_all_stacks": {"electron_barrier_ev": 1.295, "hole_barrier_ev": 2.241, "percent_with_a_gap": 100.0}, "partly_crystallised": false, "strongest_bragg_peak_of_the_cations": 0.256, "mean_atom_of_the_channel_faces": {"bonds_to_insulator_anions": 2.0, "bonds_to_insulator_cations": 0.062, "bonds_along_the_face": 0.0, "share_with_under_four_bonds": 0.0}, "largest_force_left_ev_angstrom": 0.071, "quench_ps": 13.8, "structure_from_learned_potential": {"lattice_angstrom": [[11.336, 0.0, 0.0], [0.0, 11.336, 0.0], [0.0, 0.0, 36.251]], "sites_fractional": [["Ga", 0.9861, 0.972, 0.3931], ["Ga", 0.2782, 0.2745, 0.3907], ["Ga", 0.0275, 0.5209, 0.3934], ["Ga", 0.2248, 0.7425, 0.3949], ["Ga", 0.5225, 0.0234, 0.392], ["Ga", 0.7484, 0.2242, 0.3838], ["Ga", 0.5042, 0.4752, 0.3954], ["Ga", 0.754, 0.7636, 0.3904], ["As", 0.1293, 0.379, 0.3533], ["As", 0.3772, 0.1251, 0.3534], ["As", 0.125, 0.8731, 0.3518], ["As", 0.3816, 0.627, 0.3585], ["As", 0.6282, 0.3694, 0.351], ["As", 0.8882, 0.1132, 0.3497], ["As", 0.6229, 0.8785, 0.3511], ["As", 0.8718, 0.6202, 0.3545], ["Ga", 0.0036, 0.2524, 0.3128], ["Ga", 0.2493, 0.9996, 0.3133], ["Ga", 0.997, 0.7478, 0.3136], ["Ga", 0.2565, 0.5064, 0.3146], ["Ga", 0.5001, 0.2496, 0.3123], ["Ga", 0.7512, 0.9994, 0.3117], ["Ga", 0.4968, 0.7478, 0.3142], ["Ga", 0.7493, 0.4998, 0.313], ["As", 0.125, 0.125, 0.2736], ["As", 0.375, 0.375, 0.2736], ["As", 0.125, 0.625, 0.2736], ["As", 0.375, 0.875, 0.2736], ["As", 0.625, 0.125, 0.2736], ["As", 0.875, 0.375, 0.2736], ["As", 0.625, 0.625, 0.2736], ["As", 0.875, 0.875, 0.2736], ["Ga", 0.0, 0.0, 0.2345], ["Ga", 0.25, 0.25, 0.2345], ["Ga", 0.0, 0.5, 0.2345], ["Ga", 0.25, 0.75, 0.2345], ["Ga", 0.5, 0.0, 0.2345], ["Ga", 0.75, 0.25, 0.2345], ["Ga", 0.5, 0.5, 0.2345], ["Ga", 0.75, 0.75, 0.2345], ["As", 0.125, 0.375, 0.1955], ["As", 0.375, 0.125, 0.1955], ["As", 0.125, 0.875, 0.1955], ["As", 0.375, 0.625, 0.1955], ["As", 0.625, 0.375, 0.1955], ["As", 0.875, 0.125, 0.1955], ["As", 0.625, 0.875, 0.1955], ["As", 0.875, 0.625, 0.1955], ["Ga", 0.0, 0.25, 0.1564], ["Ga", 0.25, 0.0, 0.1564], ["Ga", 0.0, 0.75, 0.1564], ["Ga", 0.25, 0.5, 0.1564], ["Ga", 0.5, 0.25, 0.1564], ["Ga", 0.75, 0.0, 0.1564], ["Ga", 0.5, 0.75, 0.1564], ["Ga", 0.75, 0.5, 0.1564], ["As", 0.125, 0.125, 0.1173], ["As", 0.375, 0.375, 0.1173], ["As", 0.125, 0.625, 0.1173], ["As", 0.375, 0.875, 0.1173], ["As", 0.625, 0.125, 0.1173], ["As", 0.875, 0.375, 0.1173], ["As", 0.625, 0.625, 0.1173], ["As", 0.875, 0.875, 0.1173], ["Ga", 0.9997, 0.9987, 0.0786], ["Ga", 0.2554, 0.2468, 0.0757], ["Ga", 0.0058, 0.4938, 0.0776], ["Ga", 0.252, 0.7518, 0.0783], ["Ga", 0.498, 0.0012, 0.0762], ["Ga", 0.7496, 0.2527, 0.0785], ["Ga", 0.4987, 0.5008, 0.0775], ["Ga", 0.7561, 0.7467, 0.0777], ["As", 0.1339, 0.3753, 0.0349], ["As", 0.3729, 0.1192, 0.0327], ["As", 0.1244, 0.8743, 0.0392], ["As", 0.3834, 0.638, 0.0376], ["As", 0.6202, 0.3709, 0.0385], ["As", 0.8837, 0.134, 0.0406], ["As", 0.6408, 0.8847, 0.0392], ["As", 0.8814, 0.6155, 0.0388], ["Ga", 0.0231, 0.2285, 0.9972], ["Ga", 0.2249, 0.0057, 0.9943], ["Ga", 0.0168, 0.7322, 0.0012], ["Ga", 0.2406, 0.5268, 0.9988], ["Ga", 0.5147, 0.2349, 0.9948], ["Ga", 0.7469, 0.0303, 0.0008], ["Ga", 0.5468, 0.7475, 0.9992], ["Ga", 0.7417, 0.5021, 0.0009], ["O", 0.8018, 0.0644, 0.4869], ["Ca", 0.787, 0.4739, 0.5492], ["Ca", 0.9202, 0.7195, 0.5417], ["Ca", 0.0314, 0.0265, 0.835], ["O", 0.5091, 0.2935, 0.6127], ["O", 0.141, 0.6949, 0.6472], ["Ca", 0.8648, 0.2105, 0.5263], ["O", 0.7047, 0.665, 0.7305], ["Ca", 0.6736, 0.1987, 0.464], ["Ca", 0.9751, 0.2454, 0.607], ["O", 0.8988, 0.8458, 0.588], ["O", 0.976, 0.7911, 0.7168], ["O", 0.5716, 0.7472, 0.8234], ["Ca", 0.2573, 0.0231, 0.445], ["Ca", 0.2788, 0.327, 0.9317], ["O", 0.1367, 0.4421, 0.9022], ["O", 0.5763, 0.5202, 0.5513], ["O", 0.5298, 0.7081, 0.6186], ["O", 0.8029, 0.3044, 0.5791], ["O", 0.7089, 0.8221, 0.8917], ["Ca", 0.7807, 0.4516, 0.4506], ["O", 0.6519, 0.1118, 0.407], ["Ca", 0.2964, 0.3087, 0.6163], ["O", 0.8687, 0.435, 0.7365], ["O", 0.6717, 0.1731, 0.894], ["O", 0.3274, 0.2268, 0.6749], ["O", 0.457, 0.7077, 0.4989], ["O", 0.9776, 0.544, 0.5612], ["O", 0.0347, 0.289, 0.4987], ["Ca", 0.0289, 0.9745, 0.7374], ["Ca", 0.2319, 0.7494, 0.4978], ["Ca", 0.5248, 0.5148, 0.9499], ["Ca", 0.3099, 0.7364, 0.9559], ["O", 0.2295, 0.9177, 0.9518], ["Ca", 0.4969, 0.7625, 0.5581], ["O", 0.8737, 0.8658, 0.4121], ["Ca", 0.6447, 0.6792, 0.6681], ["Ca", 0.0063, 0.9929, 0.4933], ["Ca", 0.5079, 0.7543, 0.8862], ["O", 0.2345, 0.0124, 0.7286], ["Ca", 0.7836, 0.702, 0.9347], ["Ca", 0.7586, 0.1913, 0.8392], ["O", 0.3609, 0.9269, 0.6514], ["Ca", 0.519, 0.3105, 0.7878], ["Ca", 0.513, 0.51, 0.6129], ["O", 0.8246, 0.5974, 0.4968], ["O", 0.9524, 0.7903, 0.9589], ["O", 0.8759, 0.2518, 0.6635], ["O", 0.499, 0.7768, 0.9522], ["O", 0.5844, 0.5063, 0.4374], ["O", 0.3635, 0.3028, 0.8755], ["O", 0.5142, 0.513, 0.7749], ["Ca", 0.7066, 0.2762, 0.6297], ["Ca", 0.2974, 0.385, 0.4676], ["O", 0.4724, 0.9561, 0.8803], ["O", 0.1124, 0.5563, 0.7443], ["Ca", 0.9973, 0.9775, 0.941], ["O", 0.9247, 0.6168, 0.898], ["Ca", 0.16, 0.7078, 0.7094], ["O", 0.5743, 0.1108, 0.8084], ["Ca", 0.3227, 0.7538, 0.6222], ["Ca", 0.3071, 0.5132, 0.7726], ["O", 0.3811, 0.3831, 0.4107], ["Ca", 0.0068, 0.4902, 0.8539], ["O", 0.0517, 0.2502, 0.73], ["O", 0.2642, 0.1148, 0.5927], ["O", 0.3109, 0.3144, 0.7797], ["Ca", 0.4345, 0.1228, 0.8528], ["Ca", 0.9422, 0.7055, 0.4505], ["O", 0.5691, 0.8995, 0.7362], ["Ca", 0.1238, 0.5461, 0.6044], ["O", 0.0278, 0.7959, 0.4969], ["O", 0.2184, 0.5461, 0.4973], ["Ca", 0.6185, 0.5531, 0.8308], ["O", 0.3692, 0.3265, 0.5228], ["O", 0.6272, 0.1262, 0.9807], ["O", 0.3208, 0.5125, 0.5981], ["O", 0.6519, 0.6314, 0.9848], ["O", 0.7626, 0.4504, 0.9533], ["Ca", 0.5286, 0.7198, 0.7648], ["O", 0.604, 0.4753, 0.6693], ["Ca", 0.5527, 0.3177, 0.5471], ["Ca", 0.6385, 0.9289, 0.8364], ["Ca", 0.1164, 0.6953, 0.7973], ["O", 0.2933, 0.7951, 0.5616], ["Ca", 0.2187, 0.0601, 0.6567], ["Ca", 0.3926, 0.9011, 0.71], ["O", 0.6477, 0.359, 0.8329], ["O", 0.9366, 0.6418, 0.8119], ["O", 0.4951, 0.9693, 0.439], ["Ca", 0.2637, 0.9287, 0.8887], ["Ca", 0.6677, 0.4711, 0.7305], ["O", 0.1058, 0.3682, 0.6302], ["O", 0.1005, 0.6541, 0.4113], ["Ca", 0.5562, 0.3395, 0.888], ["O", 0.71, 0.3424, 0.5033], ["Ca", 0.5031, 0.3052, 0.6812], ["O", 0.3265, 0.5135, 0.9559], ["O", 0.2125, 0.0208, 0.5045], ["O", 0.8109, 0.0188, 0.9549], ["O", 0.1933, 0.5259, 0.8241], ["Ca", 0.0626, 0.9606, 0.5859], ["O", 0.8286, 0.0424, 0.7277], ["O", 0.1218, 0.118, 0.976], ["O", 0.9541, 0.2821, 0.9559], ["O", 0.8127, 0.2767, 0.427], ["O", 0.6199, 0.2645, 0.7316], ["Ca", 0.2426, 0.2108, 0.7316], ["Ca", 0.7659, 0.2374, 0.9455], ["Ca", 0.4808, 0.0685, 0.6202], ["O", 0.0313, 0.996, 0.6462], ["O", 0.2448, 0.0683, 0.8378], ["Ca", 0.2737, 0.9439, 0.7864], ["Ca", 0.8773, 0.7972, 0.8542], ["Ca", 0.8429, 0.2418, 0.725], ["Ca", 0.1795, 0.1977, 0.5323], ["O", 0.2786, 0.8163, 0.4365], ["Ca", 0.9813, 0.4685, 0.9412], ["O", 0.7688, 0.8354, 0.6609], ["Ca", 0.3618, 0.5263, 0.538], ["Ca", 0.2095, 0.2855, 0.8348], ["Ca", 0.717, 0.9455, 0.4468], ["O", 0.0918, 0.8973, 0.7918], ["Ca", 0.0148, 0.2491, 0.439], ["O", 0.0471, 0.8971, 0.8842], ["O", 0.5188, 0.5443, 0.8881], ["O", 0.3199, 0.7507, 0.7504], ["Ca", 0.6373, 0.0737, 0.7515], ["Ca", 0.3418, 0.9838, 0.5507], ["O", 0.0082, 0.1171, 0.5575], ["O", 0.6836, 0.7483, 0.4366], ["Ca", 0.0345, 0.4859, 0.5024], ["O", 0.5285, 0.9513, 0.5717], ["O", 0.6752, 0.0806, 0.6343], ["O", 0.1247, 0.6283, 0.9773], ["Ca", 0.4727, 0.7713, 0.4406], ["O", 0.2197, 0.2272, 0.4355], ["Ca", 0.6323, 0.9937, 0.9219], ["Ca", 0.9005, 0.6262, 0.7496], ["Ca", 0.7056, 0.905, 0.6048], ["Ca", 0.0815, 0.7201, 0.9138], ["Ca", 0.767, 0.8504, 0.7219], ["Ca", 0.8444, 0.0481, 0.6644], ["Ca", 0.9644, 0.8003, 0.6495], ["Ca", 0.0307, 0.3905, 0.7732], ["O", 0.9748, 0.4738, 0.4387], ["Ca", 0.0189, 0.3841, 0.6855], ["O", 0.0498, 0.0399, 0.4338], ["O", 0.2839, 0.7289, 0.8947], ["O", 0.8308, 0.9914, 0.8314], ["O", 0.0042, 0.2935, 0.8275], ["Ca", 0.6178, 0.5991, 0.4903], ["O", 0.4828, 0.3144, 0.952], ["Ca", 0.3017, 0.5346, 0.8778]]}, "structure_after_r2scan": {"lattice_angstrom": [[11.336, 0.0, 0.0], [0.0, 11.336, 0.0], [0.0, 0.0, 36.251]], "sites_fractional": [["Ga", 0.9871, 0.9849, 0.3903], ["Ga", 0.2719, 0.2729, 0.3923], ["Ga", 0.0273, 0.5247, 0.3929], ["Ga", 0.2307, 0.7473, 0.3945], ["Ga", 0.5267, 0.0136, 0.3926], ["Ga", 0.7373, 0.2357, 0.3854], ["Ga", 0.4839, 0.4813, 0.395], ["Ga", 0.7684, 0.7655, 0.3854], ["As", 0.1288, 0.379, 0.3536], ["As", 0.3776, 0.1232, 0.3554], ["As", 0.1281, 0.8791, 0.3515], ["As", 0.3756, 0.6293, 0.3564], ["As", 0.619, 0.3773, 0.3516], ["As", 0.8816, 0.126, 0.3505], ["As", 0.6261, 0.8772, 0.3496], ["As", 0.8789, 0.6193, 0.3508], ["Ga", 0.0038, 0.2543, 0.3128], ["Ga", 0.2525, 0.0025, 0.3133], ["Ga", 0.0021, 0.7514, 0.3129], ["Ga", 0.2537, 0.5054, 0.3141], ["Ga", 0.4986, 0.2487, 0.3131], ["Ga", 0.753, 0.0022, 0.3119], ["Ga", 0.4977, 0.7477, 0.3135], ["Ga", 0.7481, 0.4987, 0.3126], ["As", 0.125, 0.125, 0.2736], ["As", 0.375, 0.375, 0.2736], ["As", 0.125, 0.625, 0.2736], ["As", 0.375, 0.875, 0.2736], ["As", 0.625, 0.125, 0.2736], ["As", 0.875, 0.375, 0.2736], ["As", 0.625, 0.625, 0.2736], ["As", 0.875, 0.875, 0.2736], ["Ga", 0.0, 0.0, 0.2345], ["Ga", 0.25, 0.25, 0.2345], ["Ga", 0.0, 0.5, 0.2345], ["Ga", 0.25, 0.75, 0.2345], ["Ga", 0.5, 0.0, 0.2345], ["Ga", 0.75, 0.25, 0.2345], ["Ga", 0.5, 0.5, 0.2345], ["Ga", 0.75, 0.75, 0.2345], ["As", 0.125, 0.375, 0.1955], ["As", 0.375, 0.125, 0.1955], ["As", 0.125, 0.875, 0.1955], ["As", 0.375, 0.625, 0.1955], ["As", 0.625, 0.375, 0.1955], ["As", 0.875, 0.125, 0.1955], ["As", 0.625, 0.875, 0.1955], ["As", 0.875, 0.625, 0.1955], ["Ga", 0.0, 0.25, 0.1564], ["Ga", 0.25, 0.0, 0.1564], ["Ga", 0.0, 0.75, 0.1564], ["Ga", 0.25, 0.5, 0.1564], ["Ga", 0.5, 0.25, 0.1564], ["Ga", 0.75, 0.0, 0.1564], ["Ga", 0.5, 0.75, 0.1564], ["Ga", 0.75, 0.5, 0.1564], ["As", 0.125, 0.125, 0.1173], ["As", 0.375, 0.375, 0.1173], ["As", 0.125, 0.625, 0.1173], ["As", 0.375, 0.875, 0.1173], ["As", 0.625, 0.125, 0.1173], ["As", 0.875, 0.375, 0.1173], ["As", 0.625, 0.625, 0.1173], ["As", 0.875, 0.875, 0.1173], ["Ga", 0.9988, 0.9991, 0.079], ["Ga", 0.2536, 0.2469, 0.0761], ["Ga", 0.0031, 0.4956, 0.0782], ["Ga", 0.2504, 0.7527, 0.0782], ["Ga", 0.4975, 0.001, 0.0765], ["Ga", 0.7494, 0.2524, 0.0786], ["Ga", 0.4977, 0.5006, 0.0778], ["Ga", 0.753, 0.7482, 0.078], ["As", 0.1279, 0.3746, 0.0363], ["As", 0.3691, 0.1171, 0.034], ["As", 0.1204, 0.8742, 0.0395], ["As", 0.3774, 0.6331, 0.0379], ["As", 0.617, 0.3687, 0.0393], ["As", 0.88, 0.13, 0.0407], ["As", 0.6352, 0.8819, 0.0388], ["As", 0.8744, 0.6145, 0.04], ["Ga", 0.0188, 0.2279, 0.9983], ["Ga", 0.2197, 0.0077, 0.9951], ["Ga", 0.0064, 0.7328, 0.0026], ["Ga", 0.229, 0.525, 0.9992], ["Ga", 0.5076, 0.2345, 0.9963], ["Ga", 0.7388, 0.0294, 0.001], ["Ga", 0.5368, 0.7411, 0.0004], ["Ga", 0.7354, 0.5012, 0.0015], ["O", 0.7978, 0.07, 0.4832], ["Ca", 0.7576, 0.4553, 0.5549], ["Ca", 0.8776, 0.7079, 0.5389], ["Ca", 0.0096, 0.0272, 0.8383], ["O", 0.4762, 0.2801, 0.6166], ["O", 0.1013, 0.6847, 0.648], ["Ca", 0.8435, 0.2042, 0.5283], ["O", 0.676, 0.655, 0.7315], ["Ca", 0.6646, 0.2064, 0.4638], ["Ca", 0.9526, 0.2074, 0.6116], ["O", 0.8572, 0.83, 0.5871], ["O", 0.945, 0.7847, 0.7178], ["O", 0.5471, 0.7397, 0.8247], ["Ca", 0.2396, 0.0219, 0.4454], ["Ca", 0.2588, 0.3134, 0.9346], ["O", 0.1194, 0.4247, 0.9027], ["O", 0.5411, 0.498, 0.5595], ["O", 0.4947, 0.6936, 0.6217], ["O", 0.7926, 0.2858, 0.5833], ["O", 0.6938, 0.8158, 0.8923], ["Ca", 0.7601, 0.5096, 0.4394], ["O", 0.6471, 0.1155, 0.4071], ["Ca", 0.2641, 0.2968, 0.6205], ["O", 0.8422, 0.4258, 0.7369], ["O", 0.6597, 0.1722, 0.8961], ["O", 0.3014, 0.2054, 0.6773], ["O", 0.4385, 0.6744, 0.5027], ["O", 0.9441, 0.5397, 0.5623], ["O", 0.0127, 0.2863, 0.4993], ["Ca", 0.9931, 0.9628, 0.7433], ["Ca", 0.2143, 0.7411, 0.498], ["Ca", 0.5046, 0.5155, 0.9522], ["Ca", 0.2942, 0.7369, 0.9578], ["O", 0.2148, 0.9181, 0.9527], ["Ca", 0.4776, 0.7448, 0.56], ["O", 0.8782, 0.8751, 0.406], ["Ca", 0.6168, 0.6665, 0.669], ["Ca", 0.9925, 0.994, 0.494], ["Ca", 0.4918, 0.749, 0.8882], ["O", 0.198, 0.9983, 0.7307], ["Ca", 0.7729, 0.6984, 0.9359], ["Ca", 0.7344, 0.1849, 0.8399], ["O", 0.3202, 0.9106, 0.6522], ["Ca", 0.4932, 0.3024, 0.7897], ["Ca", 0.4753, 0.4949, 0.6176], ["O", 0.7783, 0.5691, 0.5011], ["O", 0.9388, 0.793, 0.9614], ["O", 0.8431, 0.2364, 0.667], ["O", 0.4842, 0.7641, 0.9535], ["O", 0.5544, 0.5396, 0.436], ["O", 0.3443, 0.2884, 0.8784], ["O", 0.4881, 0.5048, 0.7763], ["Ca", 0.6809, 0.2677, 0.6314], ["Ca", 0.2643, 0.3878, 0.4691], ["O", 0.4575, 0.9509, 0.8822], ["O", 0.0858, 0.5496, 0.7467], ["Ca", 0.9896, 0.9809, 0.9439], ["O", 0.9159, 0.6157, 0.8998], ["Ca", 0.1276, 0.6997, 0.7103], ["O", 0.5538, 0.1028, 0.8103], ["Ca", 0.2885, 0.7345, 0.6229], ["Ca", 0.2824, 0.5029, 0.7739], ["O", 0.3726, 0.381, 0.4138], ["Ca", 0.9869, 0.4828, 0.856], ["O", 0.0228, 0.2383, 0.7321], ["O", 0.242, 0.1086, 0.594], ["O", 0.2858, 0.3048, 0.7809], ["Ca", 0.4107, 0.1134, 0.8532], ["Ca", 0.95, 0.7202, 0.4447], ["O", 0.5357, 0.8901, 0.737], ["Ca", 0.0818, 0.5289, 0.6072], ["O", 0.0034, 0.7938, 0.4983], ["O", 0.1843, 0.5445, 0.4991], ["Ca", 0.5925, 0.5451, 0.8324], ["O", 0.3296, 0.327, 0.5247], ["O", 0.6199, 0.127, 0.9818], ["O", 0.2813, 0.5033, 0.6032], ["O", 0.6434, 0.6273, 0.9854], ["O", 0.7646, 0.4498, 0.9547], ["Ca", 0.5, 0.7108, 0.7665], ["O", 0.5784, 0.4602, 0.6714], ["Ca", 0.5057, 0.2974, 0.5518], ["Ca", 0.6182, 0.92, 0.8377], ["Ca", 0.0947, 0.6821, 0.7988], ["O", 0.2738, 0.7744, 0.5613], ["Ca", 0.1821, 0.0463, 0.6573], ["Ca", 0.3581, 0.8909, 0.7112], ["O", 0.6211, 0.3513, 0.8344], ["O", 0.9138, 0.6288, 0.8131], ["O", 0.5172, 0.9399, 0.4373], ["Ca", 0.2463, 0.9245, 0.8897], ["Ca", 0.6404, 0.4608, 0.732], ["O", 0.0726, 0.347, 0.6323], ["O", 0.1074, 0.6554, 0.4091], ["Ca", 0.535, 0.3311, 0.8906], ["O", 0.6565, 0.324, 0.5112], ["Ca", 0.4785, 0.2856, 0.6833], ["O", 0.3064, 0.5088, 0.955], ["O", 0.1992, 0.0161, 0.5049], ["O", 0.8012, 0.0193, 0.9549], ["O", 0.1747, 0.5162, 0.8268], ["Ca", 0.0214, 0.9371, 0.5833], ["O", 0.7964, 0.0307, 0.7306], ["O", 0.1285, 0.1287, 0.9764], ["O", 0.9486, 0.2763, 0.9568], ["O", 0.7915, 0.306, 0.4277], ["O", 0.5935, 0.2543, 0.7342], ["Ca", 0.2132, 0.1966, 0.734], ["Ca", 0.7593, 0.2365, 0.9465], ["Ca", 0.4448, 0.0583, 0.623], ["O", 0.9908, 0.9963, 0.6415], ["O", 0.2233, 0.0575, 0.8387], ["Ca", 0.2426, 0.9296, 0.7883], ["Ca", 0.8629, 0.7948, 0.8546], ["Ca", 0.8134, 0.2301, 0.7288], ["Ca", 0.1587, 0.1925, 0.5339], ["O", 0.2816, 0.8121, 0.4379], ["Ca", 0.9737, 0.4657, 0.9435], ["O", 0.7371, 0.8264, 0.6622], ["Ca", 0.3203, 0.5244, 0.5428], ["Ca", 0.1875, 0.2859, 0.8382], ["Ca", 0.7223, 0.9398, 0.4442], ["O", 0.0606, 0.8842, 0.7965], ["Ca", 0.991, 0.2472, 0.44], ["O", 0.0296, 0.9001, 0.8872], ["O", 0.4977, 0.5374, 0.8901], ["O", 0.2892, 0.7426, 0.7528], ["Ca", 0.6061, 0.0629, 0.7532], ["Ca", 0.3134, 0.9676, 0.5537], ["O", 0.9856, 0.0978, 0.5547], ["O", 0.7329, 0.7247, 0.4333], ["Ca", 0.9981, 0.4837, 0.5029], ["O", 0.5001, 0.9394, 0.5739], ["O", 0.6395, 0.0732, 0.6377], ["O", 0.1132, 0.6284, 0.9788], ["Ca", 0.477, 0.7421, 0.4456], ["O", 0.2012, 0.2271, 0.4354], ["Ca", 0.6232, 0.9931, 0.9222], ["Ca", 0.8735, 0.6166, 0.7512], ["Ca", 0.6724, 0.8989, 0.6069], ["Ca", 0.0653, 0.7253, 0.916], ["Ca", 0.7343, 0.8396, 0.7232], ["Ca", 0.8075, 0.0378, 0.6678], ["Ca", 0.9303, 0.7937, 0.65], ["Ca", 0.0046, 0.3814, 0.7746], ["O", 0.9606, 0.4973, 0.4382], ["Ca", 0.9831, 0.3679, 0.687], ["O", 0.0405, 0.0404, 0.4342], ["O", 0.265, 0.7257, 0.8968], ["O", 0.8099, 0.9862, 0.8328], ["O", 0.9838, 0.2853, 0.8289], ["Ca", 0.577, 0.5265, 0.4986], ["O", 0.4682, 0.3143, 0.9544], ["Ca", 0.2814, 0.5289, 0.8822]]}, "definitions": "The barrier for holes is the channel's valence edge less the insulator's, and that for electrons is the insulator's conduction edge less the channel's. By our own rule, the glass's valence edge passes over one filled level for every 20 anions, which in oxides usually puts it 0.2 to 0.7 eV under the highest, and with nitrogen can put it further. Its conduction edge passes over up to as many empty levels that are spread over fewer than ten atoms.", "run_times": ["r²SCAN and HSE06 on the channel's crystal in our DFT code (8 atoms): 46 s on 16 vCPUs (Intel Xeon).", "melt, quench and vibrations of the glass with PET-MAD, 6 runs (112 atoms): 1,870 to 2,284 s each on 4 vCPUs (AMD EPYC).", "r²SCAN relaxation of the glass in our DFT code, 6 runs (112 atoms): 133 to 741 s each on 16 vCPUs (AMD EPYC).", "levels of the glass in our DFT code, once with HSE06 and twice with dielectric-dependent PBE0, 6 runs (112 atoms): 326 to 710 s each on 16 vCPUs (AMD EPYC, Intel Xeon).", "melt and quench of the insulator on the channel with PET-MAD, 10 runs (242 atoms): 567 to 1,224 s each on 16 vCPUs (AMD EPYC, Intel Xeon).", "r²SCAN relaxation of the stack in our DFT code, 10 runs (242 atoms): 323 to 1,012 s each on 16 vCPUs (AMD EPYC, Intel Xeon)."]}